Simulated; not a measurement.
{"formula": "C12H30N8O6Pt", "space_group": "P-1", "property": "electric field gradients and quadrupole couplings", "method": {"name": "r²SCAN+rVV10", "program": "dft", "known_error": "In our tests on 74 crystals, 83 quadrupole couplings of various elements lay typically 10% from the measured ones, and within 25% four times in five, though small ones can be far off."}, "notes": ["The gradients are for atoms at rest. Vzz is the tensor's principal value of largest size. A coupling is the size of eQVzz/h, for the isotope's tabulated quadrupole moment Q (Stone, IAEA, INDC(NDS)-0833, 2021). A site's number counts its element's sites in the structure's order.", "Spin–orbit coupling is left out, which can move the gradients at and beside Pt. In our tests it moved some heavy elements' by next to nothing, and Bi's in Bi₂Se₃ by over half.", "Our tests had no ²H, and no ¹⁴N in a molecule. Where water or a CH₃, NH₃ or NH₄ group turns, a measured coupling is an average, and can be far smaller.", "The remaining notes are on the crystal's structure and ground state.", "In a crystal of molecules, the gap in r²SCAN+rVV10 was typically 35 to 45% narrower than by G₀W₀ in our tests."], "caution": "Some of these results are doubtful; see the notes after them.", "structure": {"cell": {"a": 6.9, "b": 7.515, "c": 9.04, "alpha": 86.6, "beta": 86.17, "gamma": 86.08}, "sites": [["Pt", "1a", 0, 0, 0], ["C", "2i", 0.1447, 0.1231, 0.2814], ["C", "2i", 0.1619, 0.4311, 0.2998], ["C", "2i", 0.2165, 0.0913, 0.4269], ["C", "2i", 0.2567, 0.2326, 0.5025], ["C", "2i", 0.2631, 0.5573, 0.5247], ["C", "2i", 0.3444, 0.847, 0.808], ["O", "2i", 0.1372, 0.5907, 0.2493], ["O", "2i", 0.1871, 0.4247, 0.925], ["O", "2i", 0.4936, 0.7439, 0.1997], ["N", "2i", 0.0952, 0.9917, 0.205], ["N", "2i", 0.125, 0.2936, 0.2219], ["N", "2i", 0.2286, 0.8178, 0.9496], ["N", "2i", 0.2293, 0.4031, 0.4418], ["H", "2i", 0.0724, 0.4101, 0.8698], ["H", "2i", 0.1163, 0.8689, 0.2569], ["H", "2i", 0.1344, 0.6497, 0.5265], ["H", "2i", 0.1579, 0.3673, 0.0247], ["H", "2i", 0.1803, 0.6915, 0.952], ["H", "2i", 0.2388, 0.9567, 0.4745], ["H", "2i", 0.2489, 0.8508, 0.7167], ["H", "2i", 0.2941, 0.5112, 0.6375], ["H", "2i", 0.3215, 0.8161, 0.0335], ["H", "2i", 0.3128, 0.2202, 0.6122], ["H", "2i", 0.3845, 0.6287, 0.4727], ["H", "2i", 0.4136, 0.973, 0.8068], ["H", "2i", 0.3956, 0.3245, 0.8495], ["H", "2i", 0.3853, 0.6674, 0.2166], ["H", "2i", 0.4564, 0.7378, 0.7948]], "relaxed_in": "r²SCAN+rVV10", "starting_structure": "a measured one from the Crystallography Open Database"}, "values": {"sites": {"Pt": {"Vzz_1e21_V_per_m2": null}, "C1": {"Vzz_1e21_V_per_m2": 2.79, "asymmetry": 0.41}, "C2": {"Vzz_1e21_V_per_m2": 2.24, "asymmetry": 0.96}, "C3": {"Vzz_1e21_V_per_m2": 1.15, "asymmetry": 0.75}, "C4": {"Vzz_1e21_V_per_m2": -3.56, "asymmetry": 0.53}, "C5": {"Vzz_1e21_V_per_m2": 3.49, "asymmetry": 0.06}, "C6": {"Vzz_1e21_V_per_m2": 3.05, "asymmetry": 0.25}, "O1": {"Vzz_1e21_V_per_m2": -12.9, "asymmetry": 0.79, "isotope": "17O", "quadrupole_coupling_size_MHz": 7.96, "highest_NQR_line_MHz": 2.18}, "O2": {"Vzz_1e21_V_per_m2": -12.8, "asymmetry": 0.82, "isotope": "17O", "quadrupole_coupling_size_MHz": 7.93, "highest_NQR_line_MHz": 2.16}, "O3": {"Vzz_1e21_V_per_m2": -12.4, "asymmetry": 0.98, "isotope": "17O", "quadrupole_coupling_size_MHz": 7.65, "highest_NQR_line_MHz": 2.03}, "N1": {"Vzz_1e21_V_per_m2": 3.62, "asymmetry": 0.79, "Vzz_axis": "at 41° to the line to its nearest atom, an H", "isotope": "14N", "quadrupole_coupling_size_MHz": 1.79, "highest_NQR_line_MHz": 1.69}, "N2": {"Vzz_1e21_V_per_m2": -6.01, "asymmetry": 0.9, "Vzz_axis": "at 62° to its shortest bond (to C)", "isotope": "14N", "quadrupole_coupling_size_MHz": 2.97, "highest_NQR_line_MHz": 2.9}, "N3": {"Vzz_1e21_V_per_m2": 3.32, "asymmetry": 0.95, "Vzz_axis": "towards a neighbouring C", "isotope": "14N", "quadrupole_coupling_size_MHz": 1.64, "highest_NQR_line_MHz": 1.62}, "N4": {"Vzz_1e21_V_per_m2": -7.33, "asymmetry": 0.13, "Vzz_axis": "at 90° to its shortest bond (to C)", "isotope": "14N", "quadrupole_coupling_size_MHz": 3.62, "highest_NQR_line_MHz": 2.84}, "H1": {"Vzz_1e21_V_per_m2": 3.51, "asymmetry": 0.12, "isotope": "2H", "quadrupole_coupling_size_MHz": 0.243, "highest_NQR_line_MHz": 0.19}, "H2": {"Vzz_1e21_V_per_m2": 3.45, "asymmetry": 0.12, "isotope": "2H", "quadrupole_coupling_size_MHz": 0.239, "highest_NQR_line_MHz": 0.186}, "H3": {"Vzz_1e21_V_per_m2": 2.78, "asymmetry": 0.08, "isotope": "2H", "quadrupole_coupling_size_MHz": 0.192, "highest_NQR_line_MHz": 0.148}, "H4": {"Vzz_1e21_V_per_m2": 3.07, "asymmetry": 0.14, "isotope": "2H", "quadrupole_coupling_size_MHz": 0.212, "highest_NQR_line_MHz": 0.166}, "H5": {"Vzz_1e21_V_per_m2": 3.01, "asymmetry": 0.07, "isotope": "2H", "quadrupole_coupling_size_MHz": 0.208, "highest_NQR_line_MHz": 0.16}, "H6": {"Vzz_1e21_V_per_m2": 2.99, "asymmetry": 0.1, "isotope": "2H", "quadrupole_coupling_size_MHz": 0.206, "highest_NQR_line_MHz": 0.16}, "H7": {"Vzz_1e21_V_per_m2": 2.85, "asymmetry": 0.07, "isotope": "2H", "quadrupole_coupling_size_MHz": 0.197, "highest_NQR_line_MHz": 0.151}, "H8": {"Vzz_1e21_V_per_m2": 2.74, "asymmetry": 0.09, "isotope": "2H", "quadrupole_coupling_size_MHz": 0.189, "highest_NQR_line_MHz": 0.146}, "H9": {"Vzz_1e21_V_per_m2": 3.0, "asymmetry": 0.08, "isotope": "2H", "quadrupole_coupling_size_MHz": 0.208, "highest_NQR_line_MHz": 0.16}, "H10": {"Vzz_1e21_V_per_m2": 2.63, "asymmetry": 0.1, "isotope": "2H", "quadrupole_coupling_size_MHz": 0.182, "highest_NQR_line_MHz": 0.141}, "H11": {"Vzz_1e21_V_per_m2": 2.72, "asymmetry": 0.07, "isotope": "2H", "quadrupole_coupling_size_MHz": 0.188, "highest_NQR_line_MHz": 0.145}, "H12": {"Vzz_1e21_V_per_m2": 2.64, "asymmetry": 0.06, "isotope": "2H", "quadrupole_coupling_size_MHz": 0.183, "highest_NQR_line_MHz": 0.14}, "H13": {"Vzz_1e21_V_per_m2": 3.1, "asymmetry": 0.11, "isotope": "2H", "quadrupole_coupling_size_MHz": 0.214, "highest_NQR_line_MHz": 0.167}, "H14": {"Vzz_1e21_V_per_m2": 3.8, "asymmetry": 0.08, "isotope": "2H", "quadrupole_coupling_size_MHz": 0.263, "highest_NQR_line_MHz": 0.202}, "H15": {"Vzz_1e21_V_per_m2": 2.75, "asymmetry": 0.07, "isotope": "2H", "quadrupole_coupling_size_MHz": 0.19, "highest_NQR_line_MHz": 0.146}}}, "ground_state": {"method": "r²SCAN+rVV10", "program": "dft", "energy_above_hull_meV_per_atom": 111, "magnetic_order": "none"}, "notes_on_the_results": {"notes": ["In 10²¹ V/m², Vzz comes out as +24.4 (asymmetry 0.79) at Pt. That isn't given as a value, since it's what is left of large parts that cancel, on which our codes have disagreed.", "By Löwdin's projections, N1's p orbital along the axis of Vzz holds 1.22 electrons, and the two across it 1.47 each on average; N2's p orbital along the axis of Vzz holds 1.55 electrons, and the two across it 1.24 each on average; N4's p orbital along the axis of Vzz holds 1.54 electrons, and the two across it 1.19 each on average. These counts move charge from anions to cations, so they compare only between sites with like neighbours, and to about 0.03 electron. In our tests such counts followed large changes of a gradient, but not always those of about 10%.", "Where the asymmetry is near 1, Vzz's sign and axis say little.", "The remaining notes are on the crystal's structure and ground state.", "Its volume ends 5% smaller than in the measured structure from which it began. The calculation leaves out thermal and zero-point expansion."]}, "run_times": {"this_property": ["r²SCAN+rVV10 single point with electric field gradients (57 atoms, 90 k-points): 26 s on 16 vCPUs (Intel Xeon).", "r²SCAN+rVV10 single point (57 atoms, 90 k-points): 27 s on 16 vCPUs (AMD EPYC).", "Together these used 14 vCPU-minutes."]}}